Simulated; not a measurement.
{"formula": "V5Rh4Ir", "space_group": "P4/mmm", "property": "magnetic ground state among collinear orders", "method": {"name": "r²SCAN", "program": "dft", "known_error": "On metals of V to Ni other than oxides and halides in our tests, it told rightly whether a magnet has a net moment or is an antiferromagnet in 82 of 96, made strong magnets' net moments 14% too large on average, and gave moments to 13 of 22 that have no magnetic order. Its competing phases and elements may have used any of our builds. Put on one zero, their energies agreed within 0.13 meV per atom in nine of ten, but about one magnetic run in fifty ended in another state."}, "notes": ["The moments are spins alone, and a site's is that within a sphere whose radius is about 0.4 of its atom's shortest bond.", "A label such as V2 counts that element's sites, in the structure's order.", "The values with spin–orbit coupling rest on a further run, with no atom moved and the spins started along c. All the others leave it out.", "Plain r²SCAN's moments in the antiferromagnetic metals that we tested were about right where the measured ones are large, but 1 to 2 μB too high where those are about 2 μB or less. Plain r²SCAN also gives moments, small or large, to many metals that have no magnetic order."], "caution": "Some of these results are doubtful; see the notes after them.", "structure": {"cell": {"a": 2.734, "c": 18.082}, "sites": [["V", "1a", 0, 0, 0], ["V", "2g", 0, 0, 0.1997], ["V", "2g", 0, 0, 0.3998], ["Rh", "2h", 0.5, 0.5, 0.1006], ["Rh", "2h", 0.5, 0.5, 0.2983], ["Ir", "1d", 0.5, 0.5, 0.5]], "relaxed_in": "r²SCAN", "starting_structure": "a calculated one from the Alexandria database"}, "values": {"magnetic_order": "antiferromagnetic", "kind_of_order_is_decided_in_this_method": false, "net_moment_μB_per_formula_unit": 0.0, "site_moments_μB": {"V2": [0.8, -0.8], "V3": [0.04, -0.04]}, "with_spin_orbit": {"sizes_of_spin_moments_μB": {"V": {"from": 0.0, "to": 0.8}}}, "without_it_on_the_same_k_points": {"sizes_of_spin_moments_μB": {"V": {"from": 0.0, "to": 0.8}}}, "list_of_orders": [{"order": "spins opposed in all of the V1–V2 pairs at 3.61 Å, all of the V3–V3 pairs at 3.62 Å and none of the V2–V2 pairs at 7.22 Å (0.2 to 0.9 μB on V)", "energy_meV_per_magnetic_atom": -4.0}, {"order": "spins opposed in all of the V1–V2 pairs at 3.61 Å and none of the V2–V2 pairs at 7.22 Å (0.9 μB on only 3/5 of the V)", "energy_meV_per_magnetic_atom": -1.8}, {"order": "spins opposed in all of the V1–V2 pairs at 3.61 Å, none of the V3–V3 pairs at 3.62 Å and none of the V2–V2 pairs at 7.22 Å (0.2 to 0.9 μB on V)", "energy_meV_per_magnetic_atom": -1.6}, {"order": "parallel spins", "energy_meV_per_magnetic_atom": 0}]}, "ground_state": {"method": "r²SCAN", "program": "dft", "energy_above_hull_meV_per_atom": 51}, "notes_on_the_results": {"notes": ["By their coarse meshes of k-points, the list's energies can be several meV off.", "The magnetic order is undecided, since the lowest states are too close to rank with confidence. One of them has a net moment of 2.0 μB per formula unit, and the values are for another. Spins are parallel out to 6.11 Å, and opposed in all of the V2–V2 pairs at 7.22 Å and in half at 7.73 Å. The spins form alternating (001) layers, 7.2 to 10.9 Å apart. DFT often gives a metal weak moments that the real one lacks, so this one's may not be real.", "No state is clearly lower than this one, of those found from 30 collinear starts. The list's distances and energies, per magnetic atom, are from rougher runs with fewer k-points, on the structure relaxed from parallel spins. The order that ends lowest has all of V2–V2 at 7.22 Å opposed. With the two compared states relaxed and with the full k-points, this state lies 0.3 meV per magnetic atom below parallel spins. The list leaves out further states, from 0.0 up. The atoms that count as magnetic here are 2/5 of the V."]}}